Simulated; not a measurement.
{"formula": "Cr3B4", "space_group": "Immm", "property": "core-level shift in X-ray photoemission", "of": {"line": "Cr 2p", "reference": "chromium, in space group 229"}, "method": {"name": "r²SCAN without spin–orbit coupling, with a core electron lifted to the Fermi level on one atom in a supercell of 84 atoms, and the valence electrons relaxed (ΔSCF). Our own script subtracts the reference crystal's result", "program": "VASP 6.6.1", "known_error": "Our only tests on magnets were ten lines of Fe, Co, Ni, NiO, Co₃Sn₂S₂, CuBi₂O₄ and VN (to which r²SCAN gives moments), of which divalent Cu's lay 1.5 eV below the measured one, and the others from 0.7 below to 0.4 above, while in ionic oxides without moments most lines were about 1 eV too high."}, "notes": ["The sites of Cr are numbered as the structure lists them, and a value without a site is the mean over its atoms.", "A positive shift is a higher binding energy than the reference's. The initial-state part is from the level's depth in the ground state, and the screening part is positive where the hole is screened less well than in the reference. Satellites, vibrations and surfaces are left out.", "The level's depth is from the crystal's own cell, and the screening part from two runs of the supercell with the same settings, with the hole and without. There the hole's atom is a species of its own, and the others may have softer PAW files.", "The reference was calculated at its measured structure.", "The remaining notes are on the crystal's structure and ground state.", "r²SCAN puts the magnetic metals Cr, Fe and Co too low in energy beside many of their compounds, so one that has been made can seem unstable, most of all where that element is among its competing phases.", "r²SCAN can give a metal moments that are too large, or that the real one lacks, and can choose the wrong order."], "caution": "The crystal's structure or ground state is in some doubt; see the notes after the results.", "structure": {"cell": {"a": 2.913, "b": 3.066, "c": 12.849}, "sites": [["Cr", "2a", 0, 0, 0], ["Cr", "4j", 0.5, 0, 0.1853], ["B", "4i", 0, 0, 0.4337], ["B", "4j", 0.5, 0, 0.3592]], "relaxed_in": "r²SCAN", "starting_structure": "a measured one from the Crystallography Open Database"}, "values": {"binding_energy_from_the_fermi_level_eV": 573.75, "binding_energy_shift_eV": -0.51, "initial_state_part_eV": -0.34, "screening_part_eV": -0.18, "binding_energy_from_the_fermi_level_by_site_eV": {"Cr1": 573.95, "Cr2": 573.64}, "binding_energy_shift_by_site_eV": {"Cr1": -0.31, "Cr2": -0.62}, "initial_state_part_by_site_eV": {"Cr1": -0.13, "Cr2": -0.44}, "screening_part_by_site_eV": {"Cr1": -0.17, "Cr2": -0.18}, "counted_from": "the Fermi level", "reference_counted_from": "the Fermi level"}, "ground_state": {"method": "r²SCAN", "program": "our DFT code", "energy_above_hull_meV_per_atom": 11, "magnetic_order": "antiferromagnetic"}, "notes_on_the_results": {"notes": ["The spins were started in the crystal's antiferromagnetic order. The reference, chromium, is calculated with no moments allowed, so any shift includes what the moments themselves do. The calculated moment on Cr, if it is real, would split the line into a multiplet. That is left out, since the level is averaged over both spins, so a spectrum's tallest peak may lie elsewhere. The hole changes its atom's valence moment from 1.5 to 2.7 μB at Cr1 and from 1.5 to 2.5 μB at Cr2. A real line then has satellites, and this is the energy of its best screened part.", "The remaining notes are on the crystal's structure and ground state.", "In its magnetic order, a distortion strains the crystal by up to 0.5%, which is averaged out in the structure that is given."]}, "run_times": {"this_property": ["VASP, r²SCAN ground state with its core levels, 2 runs: 15 s (1 atom, 26×26×26 k-mesh) and 11 min (14 atoms, 756 k-points, spin-polarised) on 16 vCPUs.", "VASP, r²SCAN ΔSCF core-level binding energy from a ground state and a core-hole run, 3 runs: from 8.5 min (32 atoms, 4×4×4 k-mesh) to 82 min (84 atoms, 36 k-points, spin-polarised) on 16 vCPUs (AMD EPYC), summing to 2.6 h.", "Together these used 45 vCPU-hours.", "Its runs, timed or not, include those on its reference."]}}